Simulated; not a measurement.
{"formula": "Ni2AgSn4", "space_group": "R-3m", "property": "relaxed structure and formation energy", "method": {"name": "r²SCAN", "program": "dft", "known_error": "On alloys and other crystals with few anions or none in our tests, it missed measured formation enthalpies by 0.05 eV per atom and volumes by 1.5% on average. Its competing phases and elements may have used any of our builds. Put on one zero, their energies agreed within 0.13 meV per atom in nine of ten, but about one magnetic run in fifty ended in another state."}, "notes": ["A learned potential took the relaxation's first steps, and DFT finished it. No distortion of lower symmetry was looked for, except any that an order of spins or orbitals brings, so the crystal may be unstable against one.", "The values with spin–orbit coupling rest on a further run, with no atom moved. All the others leave it out.", "The hull is built from a list of measured and predicted phases of these elements, in the same method. Most of those were relaxed by a learned potential and then loosely by DFT, which in a few left the potential's cell as it was.", "In our tests the cohesive energies of 22 transition metals missed by 0.4 eV per atom on average, and a compound carries its elements' errors in proportion.", "The states at the Fermi level are averaged over about 0.1 eV.", "A label such as Sn1 counts that element's sites, in the structure's order.", "The formation energy is relative to ferromagnetic fcc Ni, fcc Ag and grey Sn.", "Our list of phases has no other structure of this formula, so none was compared.", "r²SCAN puts grey tin, the reference for Sn, about 0.1 eV per atom too far below white tin, the metal (against the real difference in Mehl et al., arXiv:2010.07168). So a metal's formation energy can be about 0.1 eV too high for each Sn atom, as our fit to measured intermetallics also finds, with a wide scatter. That changes its energy above the hull only where elemental Sn is a competing phase."], "structure": {"cell": {"a": 4.237, "c": 26.781}, "sites": [["Ni", "6c", 0, 0, 0.1004], ["Ag", "3a", 0, 0, 0], ["Sn", "6c", 0, 0, 0.2008], ["Sn", "6c", 0, 0, 0.3918]], "relaxed_in": "r²SCAN", "before_relaxation": {"source": "a calculated one from the Alexandria database", "space_group": "R-3m", "cell": {"a": 4.29, "c": 27.128}, "sites": [["Ni", "6c", 0, 0, 0.1001], ["Ag", "3a", 0, 0, 0], ["Sn", "6c", 0, 0, 0.2009], ["Sn", "6c", 0, 0, 0.3913]]}}, "values": {"formation_energy_eV_per_atom": -0.107, "energy_above_hull_meV_per_atom": 13, "cohesive_energy_eV_per_atom": 3.71, "band_gap_eV": 0.0, "states_at_fermi_level_per_eV_per_atom": 0.35, "unenhanced_sommerfeld_coefficient_mJ_per_K2_per_mol_of_atoms": 0.82, "density_g_per_cm3": 8.37, "volume_Å3_per_atom": 19.83, "magnetic_order": "none", "formation_energy_with_spin_orbit_eV_per_atom": -0.104, "band_gap_with_spin_orbit_eV": 0.0, "states_at_fermi_level_with_spin_orbit_per_eV_per_atom": 0.35, "dimensions_of_bonding": 3, "is_polar": false, "nearest_neighbours_Å": {"Ni–Sn": 2.59, "Ni–Ag": 2.69}, "neighbours": {"Ni": "7 Sn (3 at 2.59 and 4 at 2.69 Å) and 1 Ag at 2.69 Å", "Ag": "2 Ni at 2.69 Å and 6 Sn at 2.90 Å", "Sn1": "4 Ni (3 at 2.59 and 1 at 2.69 Å) and 6 Sn (3 at 3.06 and 3 at 3.15 Å)", "Sn2": "3 Ni at 2.69 Å, 3 Ag at 2.90 Å and 3 Sn at 3.15 Å"}, "lowest_mixture_of_other_formulas": [{"formula": "NiSn", "space_group": "P6_3/mmc", "share_of_atoms": 0.571, "formation_energy_eV_per_atom": -0.21}, {"formula": "Sn", "share_of_atoms": 0.286}, {"formula": "Ag", "share_of_atoms": 0.143}], "energy_above_that_mixture_meV_per_atom": 13}, "notes_on_the_results": {"notes": ["The relaxed crystal is itself among the listed phases, one built by analogy with a form of Ni₂AuSn₄.", "No lower state came from starting with parallel or opposed spins."]}, "run_times": {"relaxation_and_ground_state": ["The learned potential PET-OMat, first guess at the structure, which DFT may not use (7 atoms): 10 s on 4 vCPUs (AMD EPYC).", "r²SCAN single point, 8 runs (7 atoms): from 8 s (338 k-points, light settings) to 21 s (338 k-points, spin-polarised, light settings) on 4 vCPUs (AMD EPYC), summing to 1.7 min.", "r²SCAN single point, 4 runs (14 atoms, spin-polarised, light settings): from 10 s (169 k-points) to 17 s (196 k-points) on 16 vCPUs (AMD EPYC), summing to 49 s.", "r²SCAN relaxation (7 atoms, 338 k-points, 5 steps): 17 s on 4 vCPUs (AMD EPYC).", "r²SCAN single point with band energies (7 atoms, 392 k-points, bands at 180 k-points): 25 s on 4 vCPUs (AMD EPYC).", "r²SCAN single point with density of states (7 atoms, 196 k-points, 1,568-point k-mesh for the density of states): 14 s on 4 vCPUs (AMD EPYC).", "r²SCAN+SOC single point with density of states (7 atoms, 196 k-points, 1,568-point k-mesh for the density of states): 28 s on 16 vCPUs (AMD EPYC).", "Together these used 32 vCPU-minutes."]}}